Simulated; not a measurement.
{"formula": "Na2CeNpN4", "space_group": "P2/m", "property": "relaxed structure and formation energy", "method": {"name": "r²SCAN", "program": "dft", "known_error": "On compounds of Pa to Cm in our tests, with or without rVV10, it missed over 50 measured formation enthalpies by 0.07 to 0.08 eV per atom and 147 volumes by 2.2% on average."}, "notes": ["A learned potential took the relaxation's first steps, and DFT finished it. No distortion of lower symmetry was looked for, except any that an order of spins or orbitals brings, so the crystal may be unstable against one.", "The values with spin–orbit coupling rest on a further run, with no atom moved and the spins started along c. All the others leave it out. With Pa to Cm we haven't tested the coupling's effect on the formation energy against measurement, and it can differ much between functionals and between programs.", "The hull is built from a list of measured and predicted phases of these elements, in the same method. Most of those were relaxed by a learned potential and then loosely by DFT, which in a few left the potential's cell as it was.", "In our tests the cohesive energies of Th to Cm missed by up to 1 eV per atom.", "A label such as Na1 counts that element's sites, in the structure's order.", "The formation energy is relative to bcc Na, fcc Ce, α-Np and N₂ molecules.", "Our list of phases has no other structure of this formula, so none was compared.", "A partly filled 5f shell has several states in r²SCAN, and a calculation can end in one that is up to 0.1 eV per atom above the lowest, with another gap and another ranking of the magnetic orders.", "The moments on neptunium are the spins alone, without the orbital moment, which opposes the spin and is usually as large or larger. The real moments on neptunium, and their order, may be quite different, or they may vanish.", "Neptunium has no stable isotope, so this crystal is radioactive.", "With spin–orbit coupling a gap in r²SCAN is usually too narrow, so it needn't be nearer the real one than the gap without.", "r²SCAN can choose the wrong magnetic order, or give one to a crystal that really has none."], "structure": {"cell": {"a": 5.918, "b": 3.551, "c": 6.045, "beta": 109.39}, "sites": [["Na", "1a", 0, 0, 0], ["Na", "1f", 0, 0.5, 0.5], ["Ce", "1e", 0.5, 0.5, 0], ["Np", "1g", 0.5, 0, 0.5], ["N", "2m", 0.3184, 0, 0.7384], ["N", "2n", 0.3113, 0.5, 0.2841]], "relaxed_in": "r²SCAN", "before_relaxation": {"source": "a calculated one from the Alexandria database", "space_group": "P2/m", "cell": {"a": 5.984, "b": 3.551, "c": 6.086, "beta": 109.7}, "sites": [["Na", "1a", 0, 0, 0], ["Na", "1f", 0, 0.5, 0.5], ["Ce", "1e", 0.5, 0.5, 0], ["Np", "1g", 0.5, 0, 0.5], ["N", "2m", 0.3202, 0, 0.742], ["N", "2n", 0.3142, 0.5, 0.2862]]}}, "values": {"formation_energy_eV_per_atom": -1.11, "energy_above_hull_meV_per_atom": 0, "cohesive_energy_eV_per_atom": 4.82, "band_gap_eV": 1.13, "gap_is_direct": true, "least_direct_gap_eV": 1.13, "density_g_per_cm3": 6.64, "volume_Å3_per_atom": 14.98, "magnetic_order": "antiferromagnetic", "kind_of_order_is_decided_in_this_method": true, "net_moment_μB_per_formula_unit": 0.0, "formation_energy_with_spin_orbit_eV_per_atom": -1.14, "band_gap_with_spin_orbit_eV": 0.83, "dimensions_of_bonding": 3, "is_polar": false, "nearest_neighbours_Å": {"Np–N": 2.06, "Ce–N": 2.34, "Na–N": 2.59}, "neighbours": {"Na1": "6 N (4 at 2.72 and 2 at 2.83 Å) [NaN₆ octahedron, angles 82 to 98°]", "Na2": "6 N (2 at 2.59 and 4 at 2.64 Å) [NaN₆ octahedron, angles 77 to 103°]", "Ce": "6 N (2 at 2.34 and 4 at 2.38 Å), 6 Na (4 at 3.45 and 2 at 3.46 Å), 4 Np at 3.51 Å and 2 Ce at 3.55 Å [CeN₆ octahedron, angles 75 to 105°]", "Np": "6 N (2 at 2.06 and 4 at 2.27 Å), 6 Na (4 at 3.45 and 2 at 3.46 Å), 4 Ce at 3.51 Å and 2 Np at 3.55 Å [NpN₆ octahedron, angles 77 to 103°]", "N1": "1 Np at 2.06 Å, 2 Ce at 2.38 Å and 3 Na (2 at 2.64 and 1 at 2.83 Å)", "N2": "2 Np at 2.27 Å, 1 Ce at 2.34 Å and 3 Na (1 at 2.59 and 2 at 2.72 Å)"}, "shortest_distances_of_other_pairs_Å": {"Na–Na": 3.51}, "lowest_mixture_of_other_formulas": [{"formula": "Na3CeNp2N6", "space_group": "C2/m", "share_of_atoms": 0.75, "formation_energy_eV_per_atom": -1.119, "structure_is_from": "Alexandria"}, {"formula": "NaCe2N3", "space_group": "Immm", "share_of_atoms": 0.188, "formation_energy_eV_per_atom": -1.317, "structure_is_from": "our own calculations"}, {"formula": "NaN2", "space_group": "P4/mmm", "share_of_atoms": 0.047, "formation_energy_eV_per_atom": -0.142, "structure_is_from": "OQMD"}, {"formula": "Na", "share_of_atoms": 0.016}], "energy_above_that_mixture_meV_per_atom": -18}, "notes_on_the_results": {"notes": ["Through its 6 N, Na1 shares edges with 6 Na, 4 Ce and 2 Np, and corners with 6 Np. Through its 6 N, Na2 shares edges with 6 Na, 2 Ce and 4 Np, and corners with 6 Ce. Through its 6 N, Ce shares edges with 6 Na, 2 Ce and 4 Np, and corners with 6 Na. Through its 6 N, Np shares edges with 6 Na, 4 Ce and 2 Np, and corners with 6 Na.", "The relaxed crystal is itself among the listed phases, one from Alexandria.", "Its gap is called direct or indirect in the zone of the magnetic cell, which is twice as large as the crystal's primitive cell and folds its bands. r²SCAN puts the filled 5f levels of neptunium too high and the empty ones too low, so the real gap may be much wider than r²SCAN's."]}, "run_times": {"relaxation_and_ground_state": ["The learned potential PET-OMat, first guess at the structure, which DFT may not use (8 atoms): 11 s on 4 vCPUs (AMD EPYC).", "r²SCAN single point, 13 runs: from 16 s (8 atoms, 96 k-points, light settings) to 75 s (16 atoms, 56 k-points, spin-polarised, light settings) on 4 vCPUs (Intel Xeon), summing to 9.1 min.", "r²SCAN single point, 13 runs (spin-polarised): from 14 s (16 atoms, 56 k-points, light settings) to 60 s (8 atoms, 384 k-points) on 16 vCPUs, summing to 7.0 min.", "r²SCAN relaxation, 2 runs (8 atoms, spin-polarised): 29 s (144 k-points, 2 steps) and 46 s (80 k-points, 9 steps) on 16 vCPUs (Intel Xeon).", "r²SCAN single point with band energies, 3 runs (16 atoms, 160 k-points, spin-polarised): from 28 s (bands at 18 k-points) to 62 s (bands at 108 k-points) on 16 vCPUs, summing to 2.3 min.", "r²SCAN single point with band energies (16 atoms, 36 k-points, bands at 12 k-points, spin-polarised): 65 s on 4 vCPUs (Intel Xeon).", "r²SCAN+SOC single point with band energies, 2 runs (16 atoms, 36 k-points): 2.4 min (bands at 12 k-points) and 8.3 min (with a search for the band edges over many further k-points) on 16 vCPUs (Intel Xeon).", "Together these used 6.3 vCPU-hours."]}}